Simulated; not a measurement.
{"formula": "C30H22", "space_group": "P-1", "property": "band gap", "method": {"name": "HSE06, without phonons or spin–orbit coupling, but for the values that name the coupling", "program": "dft", "known_error": ""}, "notes": ["HSE06's band edges were sought on its k-mesh, at points where the ground state's bands lie at or near their edges, and where its own levels pointed to a narrower gap. So a place that symmetry doesn't fix is usually taken from those bands, and is only rough.", "Coordinates of k are in the reciprocal axes of the conventional cell."], "values": {"band_gap_eV": 3.95, "gap_type": "indirect", "valence_top_at": "near k = (0.31, 0.49, −0.16)", "conduction_bottom_at": "near k = (0.28, 0.03, 0.28)", "least_direct_gap_eV": 4.07, "least_direct_gap_at": "near k = (0.21, 0.38, 0.2)", "band_gap_with_spin_orbit_eV": 3.95}, "structure": {"cell": {"a": 5.945, "b": 8.322, "c": 10.621, "alpha": 105.59, "beta": 92.02, "gamma": 93.05}, "sites": [["C", "2i", 0.0125, 0.3467, 0.3124], ["C", "2i", 0.0908, 0.2952, 0.0845], ["C", "2i", 0.1151, 0.6428, 0.9386], ["C", "2i", 0.1542, 0.2904, 0.2106], ["C", "2i", 0.151, 0.0676, 0.7122], ["C", "2i", 0.1937, 0.5897, 0.7094], ["C", "2i", 0.1952, 0.1865, 0.6448], ["C", "2i", 0.2555, 0.5848, 0.8368], ["C", "2i", 0.3225, 0.0239, 0.787], ["C", "2i", 0.3471, 0.5382, 0.6013], ["C", "2i", 0.3912, 0.6458, 0.523], ["C", "2i", 0.4119, 0.2623, 0.6495], ["C", "2i", 0.4162, 0.7843, 0.2772], ["C", "2i", 0.4583, 0.3885, 0.5769], ["C", "2i", 0.4612, 0.9016, 0.2079], ["H", "2i", -0.0172, 0.0083, 0.7061], ["H", "2i", 0.0636, 0.3431, 0.4105], ["H", "2i", 0.0607, 0.2209, 0.5873], ["H", "2i", 0.1656, 0.6382, 0.0365], ["H", "2i", 0.2007, 0.2519, 0.0046], ["H", "2i", 0.2481, 0.7244, 0.2721], ["H", "2i", 0.3146, 0.2437, 0.2306], ["H", "2i", 0.2867, 0.9321, 0.8405], ["H", "2i", 0.3136, 0.7647, 0.5448], ["H", "2i", 0.3272, 0.9335, 0.1488], ["H", "2i", 0.4159, 0.5375, 0.8561]], "relaxed_in": "r²SCAN+rVV10", "starting_structure": "a measured one from the Crystallography Open Database"}, "ground_state": {"method": "r²SCAN+rVV10", "program": "dft", "energy_above_hull_meV_per_atom": 158, "band_gap_eV": 3.3, "magnetic_order": "none"}, "notes_on_the_results": {"notes": ["Spin–orbit coupling doesn't change the gap in r²SCAN on this structure, and so is taken not to change HSE06's."]}, "run_times": {"this_property": ["HSE06 single point with band energies (52 atoms, 12 k-points, bands at 7 k-points): 15 s on 16 vCPUs (AMD EPYC).", "r²SCAN single point, 2 runs (52 atoms): 6 s (24 k-points) and 12 s (96 k-points) on 16 vCPUs (AMD EPYC).", "r²SCAN single point with band energies, 3 runs (52 atoms, 24 k-points): from 9 s (bands at 45 k-points) to 11 s (bands at 111 k-points) on 16 vCPUs (AMD EPYC), summing to 30 s.", "r²SCAN+SOC single point with band energies (52 atoms, 24 k-points, with a search for the band edges over many further k-points): 12 s on 16 vCPUs (AMD EPYC).", "Together these used 20 vCPU-minutes.", "Of these, the runs added for a study of the band edges with spin–orbit coupling (methods run: r²SCAN, r²SCAN+SOC) used 16 vCPU-minutes.", "A calculation may also rest on runs that weren't added for it."]}}